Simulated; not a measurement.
{"title": "InCl leaving (*As)₂(*AsH)InCl, on bare In₀.₅Ga₀.₅As(110) (after 1 HCl)", "sort": "desorption of a product", "process": "chemical etching, by neutral molecules or atoms in a vacuum, with no ions, light or solvent", "equation": "(*As)₂(*AsH)InCl → the surface without it + InCl(g)", "notation": "A star marks an atom that is bound to the rest of the solid, a dot a dangling bond, and (g) one molecule or atom in the gas.", "surface": "bare In₀.₅Ga₀.₅As(110). The surface had already been through *In + *As + HCl(g) → *In–Cl + *As–H. Each earlier step gave the lowest such product that a search found, whatever its barrier.", "series": [{"series": "A surface atom desorbs with its end groups (the earlier steps: 1 × HCl on one cation; what leaves with it: Cl)", "what_changes": "the surface and its site", "here": "bare In₀.₅Ga₀.₅As(110); In"}, {"series": "A surface atom desorbs with its end groups (the surface: bare In₀.₅Ga₀.₅As(110); the earlier steps: 1 × HX on one In; what leaves with it: X; the atom: In)", "what_changes": "the halogen X", "here": "Cl"}], "method": {"slab": "The slab was cut from the bulk crystal, with 5 atomic layers and a bare, relaxed back. The lowest 2 are held. For this record DFT relaxed all but the 24 held atoms of the slab's 62 (Ga₁₅In₁₅As₃₀HCl), in a periodic cell of 10.16 by 14.35 Å at 90° (1.46 nm²) that is 25 Å high. The cell's sides and the held atoms' places were set beforehand, with our DFT code, another plane-wave PAW code.", "dft": "Plane-wave PAW DFT in VASP 6.6.1, with a cutoff of 500 eV, a 2×2 mesh of k-points shifted from Γ by 0.5 and 0.5 of a step, Gaussian smearing of 0.01 eV and a dipole correction. Each gas is one molecule in a box, at the same cutoff. The PAW datasets are VASP's As_GW, As_d, Cl_h, Ga_d, H_GW and In_d, whose projectors are applied in real space on slabs. Of an element's two, the one with the d shell as valence is for its atoms in the bonds that the search named, those that leave, those bound to N, O or F before the step, and a gas's. Structures were converged on r²SCAN+rVV10's own forces, to 0.045 eV/Å unless a doubt says otherwise, by our optimiser, in which a learned potential only chooses the next point. Each energy is then a single point from a fresh start, with its total moment held at a whole number. Where a closed shell on a slab had orbitals that polarise easily, or a narrow gap, a start with opposed moments was tried too, and a triplet if that won, if the gap was narrow or, in r²SCAN+rVV10, if one atom had filled and empty levels close together. A molecule with a small gap was tried at other total moments. Other methods began from r²SCAN+rVV10's moments, and on a slab kept an open shell's total. The lowest state is given, and that search can miss a lower one. The values in HSE06-D3(BJ), rev-vdW-DF2 and RPBE are such single points on r²SCAN+rVV10's structures, and not those methods' own minima or saddles. RPBE has no dispersion term, so can put a state that dispersion binds, as it does a large adsorbed molecule, far too high. Short launches in RPBE start each run, seed its spins, and print the charges of r²SCAN+rVV10's orbitals, which they then hold still. Their energies and forces, of which VASP can warn, aren't used. HSE06's exact exchange is on VASP's coarser grid (PRECFOCK = Fast), which by an estimate puts about 1% of such cases off by 0.02 to 0.05 eV, or over 10% of a small value.", "search": "Paths were searched with the potential PET-MAD (PET-MAD-S 1.6, learned from r²SCAN without spin), with D3(BJ) added. From 1 choice of reacting atoms it relaxed 95 poses with the bonds half made, tried to climb from 3 of them to saddles, and drove the bonds from 10 other starts, and found 10 paths, repeats included. 2 of the lowest paths were then tried in DFT. The record gives the lowest, preferring those without side reactions. Each saddle has a negative curvature in DFT, and was followed down on both sides. A lower path, or another reaction altogether, may exist. Beside those counts, a second search from 21 new starts, with another learned potential, offered DFT one further path. The path that is given came from it. The lowest product was also sought by a second search, from new starts.", "zero_point_terms": "They are harmonic, from the vibrations of 13 atoms at and around the reacting bonds, with all the others held. DFT's are from central differences of 0.03 Å, which soften the turning of an X–H, so that a free H₂'s or HF's reads up to about 200i cm⁻¹. "}, "known_errors": ["This sort of step hasn't been checked against measurements. Where 17 saddles from the same search were set against experiments, mostly for small molecules on silicon and metals, r²SCAN+rVV10's energy from the gas was off by 0.38 eV on average (70% of their mean size), and too low in 16. These checks, and any counts of repeated searches, are from calculations in our DFT code, another code. The quickest 26 of 28 steps that were searched afresh in both codes had the same sort of outcome, though in one a search found only a part of the path. Their r²SCAN+rVV10 barriers and other energies differed by a mean 0.018 eV (under 2%), and by at most 0.05 eV but for two reaction energies (0.13 and 0.28 eV), whose searches probably found different products. The other 2 weren't compared.", "In a random 44 steps with a whole barrier, a harder search from another seed moved that by a mean 0.04 eV (3%), and lowered no highest saddle by over 0.05 eV, but in two it found only a barrier 0.3 or 0.5 eV (5 or 48%) higher. Of eight with a partial or stray path, it lowered one by 1.05 eV (75% of those barriers' mean). Of 11 with no barrier, it gave a saddle in one. ", "Energies are electronic ones, extrapolated to no smearing, with no zero-point, thermal or entropy terms and no spin–orbit coupling. They hold for this slab and coverage, and the slab's size wasn't varied for this case.", "A surface that earlier steps prepared may not be in its lowest form. "], "doubts": ["The alloy is modelled as ordered, with alternate cube planes of In and Ga, so that the two alternate along the face's chains.", "Some of these results are doubtful; see the notes after them."], "reacting_bonds": {"mechanism_searched": "The reacting In atom and its Cl are drawn away from every atom that holds them. They may rest on others before they desorb.", "site_and_mechanism": "directly", "bonds_to_break": ["In52–As37", "In52–As49", "In52–As60"]}, "outcome": "One saddle was found on the path. The step's largest rise is from the surface before the step to the products apart. The group first moves to another site (As51–In52 and In52–Ga55 formed), so the saddles are those of that move, and not of its leaving.", "values": [{"quantity": "barrier, for a move to another site", "definition": "The energy of the saddle less that of the surface before the step.", "eV": {"r²SCAN+rVV10": 2.21, "HSE06-D3(BJ)": 2.41, "rev-vdW-DF2": 1.87, "RPBE": 1.86}, "agreement": "The slab's 3 methods with dispersion span 0.54 eV, or 24% of r²SCAN+rVV10's value.", "zero_point_term_to_add_eV": {"r²SCAN+rVV10": -0.04}}, {"quantity": "reverse barrier, for a move to another site", "definition": "The energy of the saddle less that of the path's end.", "eV": {"r²SCAN+rVV10": 0.67, "HSE06-D3(BJ)": 0.73, "rev-vdW-DF2": 0.75, "RPBE": 0.99}, "agreement": "The slab's 3 methods with dispersion span 0.08 eV, or 12% of r²SCAN+rVV10's value.", "zero_point_term_to_add_eV": {"r²SCAN+rVV10": -0.01}}, {"quantity": "largest rise", "definition": "Each method's own largest rise from one state to a later one, between the reactants and the products, among the states that it calculated. In r²SCAN+rVV10 it's from the surface before the step to the products apart.", "eV": {"r²SCAN+rVV10": 2.54, "HSE06-D3(BJ)": 2.8, "rev-vdW-DF2": 1.87, "RPBE": 1.86}, "agreement": "The slab's 3 methods with dispersion span 0.93 eV, or 37% of r²SCAN+rVV10's value.", "zero_point_term_to_add_eV": {"r²SCAN+rVV10": -0.04}}, {"quantity": "reaction energy", "definition": "The energy of the products apart less that of the surface before the step. It's negative where the step releases energy. The surface after is the lowest of 2 relaxed forms.", "eV": {"r²SCAN+rVV10": 2.54, "HSE06-D3(BJ)": 2.8, "rev-vdW-DF2": 1.87, "RPBE": 1.1}, "agreement": "The slab's 3 methods with dispersion agree on the sign, and span 0.93 eV, or 37% of r²SCAN+rVV10's value. RPBE, without dispersion, has the same sign as r²SCAN+rVV10.", "zero_point_term_to_add_eV": {"r²SCAN+rVV10": -0.04}}, {"quantity": "reaction energy before anything leaves, for a move to another site", "definition": "The energy of the path's end less that of the surface before the step.", "eV": {"r²SCAN+rVV10": 1.54, "HSE06-D3(BJ)": 1.68, "rev-vdW-DF2": 1.12, "RPBE": 0.86}, "agreement": "The slab's 3 methods with dispersion agree on the sign, and span 0.56 eV, or 36% of r²SCAN+rVV10's value. RPBE, without dispersion, has the same sign as r²SCAN+rVV10.", "zero_point_term_to_add_eV": {"r²SCAN+rVV10": -0.03}}, {"quantity": "desorption energy of what leaves", "definition": "The energy of the products apart less that of the path's end. It includes the surface's relaxation afterwards, and no barrier to it was searched for.", "eV": {"r²SCAN+rVV10": 1.0, "HSE06-D3(BJ)": 1.12, "rev-vdW-DF2": 0.75, "RPBE": 0.24}, "agreement": "The slab's 3 methods with dispersion agree on the sign, and span 0.37 eV, or 37% of r²SCAN+rVV10's value. RPBE, without dispersion, has the same sign as r²SCAN+rVV10.", "zero_point_term_to_add_eV": {"r²SCAN+rVV10": -0.02}}], "notes": ["A separate search over sites and conformers found no product of this equation alone that lies more than 0.05 eV below this path's.", "HSE06-D3(BJ)'s values, and any that build on them, are less sure for the saddle, where r²SCAN+rVV10's gap is under 0.3 eV, since exact exchange on so few k-points can open a false gap."], "states": {"about": "All of these are r²SCAN+rVV10's, unless a key names another method. An atom's number is its place in the cell, and a bonded neighbour is any atom within about 1.3 times the sum of the covalent radii, which at a saddle can be a mere contact. Energies count from the surface before the step, with any arriving gas far away. An imaginary wavenumber is from DFT's curvature along a direction that the optimiser's model gave, so its size is roughly a lower limit. Stiff vibrations are the harmonic ones above 1300 cm⁻¹, of the atoms around the reacting bonds alone. An atom's moment is that within its Voronoi cell. A slab's gap and edges are those of the whole thin slab at its k-points, surface states and underside included, so they aren't the material's own. Those points omit Γ, so they can overstate even the slab's gap, and serve only to compare states. Where a molecule has no bound empty level, its LUMO is a state of its box. The dipole is the whole cell's, and is positive where its positive end is on top. Bader's charges are from VASP's smooth valence density, in basins that critic2 found, and in tests lay up to 0.23 e from those of our DFT code (about 6% of Si's, and 10% of H's). ", "in_order": [{"state": "the surface before the step", "is": "a minimum", "energy_eV": 0.0, "lengths_Å": {"In52–As37": 2.62, "In52–As49": 2.6, "In52–As60": 2.73}, "stiff_vibrations_per_cm": [2185], "bonded_neighbours_Å": {"As37": "Ga32 2.46, Ga43 2.46, In52 2.62, In40 2.63", "As49": "Ga55 2.43, Ga44 2.45, In52 2.60", "In52": "Cl61 2.38, As49 2.60, As37 2.62, As60 2.73", "As60": "H62 1.51, Ga57 2.45, In41 2.65, In52 2.73"}, "bader_charges_e": {"As37": -0.76, "As49": -0.61, "In52": 1.01, "As60": -0.32}, "gap_eV": {"r²SCAN+rVV10": 1.65, "HSE06-D3(BJ)": 2.02}, "band_edges_from_the_vacuum_eV": {"r²SCAN+rVV10": {"highest_filled": -5.68, "lowest_empty": -4.03}, "HSE06-D3(BJ)": {"highest_filled": -5.84, "lowest_empty": -3.83}}, "dipole_e_Å": -0.24}, {"state": "the path's start", "is": "a minimum", "energy_eV": 0.0, "lengths_Å": {"In52–As37": 2.62, "In52–As49": 2.6, "In52–As60": 2.73}}, {"state": "the saddle", "is": "a saddle", "energy_eV": 2.21, "lengths_Å": {"In52–As37": 3.38, "In52–As49": 2.96, "In52–As60": 4.93}, "stiff_vibrations_per_cm": [2101], "bonded_neighbours_Å": {"As37": "Ga43 2.46, Ga32 2.47, In40 2.68", "As49": "Ga55 2.42, Ga44 2.50, In52 2.96", "In52": "Cl61 2.39, As51 2.82, As49 2.96", "As60": "H62 1.53, Ga57 2.39, In41 2.66"}, "bader_charges_e": {"As37": -0.62, "As49": -0.48, "In52": 0.83, "As60": -0.1}, "moments_muB": {"cell": 2.0, "As49": 0.69, "In52": 0.29, "As51": 0.14, "As37": 0.11}, "gap_eV": {"r²SCAN+rVV10": 0.18, "HSE06-D3(BJ)": 0.42}, "dipole_e_Å": -0.11, "other_bonds_since_the_reactants": "As51–In52 formed"}, {"state": "the path's end", "is": "a minimum", "energy_eV": 1.54, "lengths_Å": {"In52–As37": 4.46, "In52–As49": 3.57, "In52–As60": 4.37}, "stiff_vibrations_per_cm": [2052], "bonded_neighbours_Å": {"As37": "Ga32 2.47, Ga43 2.49, As49 2.61, In40 2.83", "As49": "Ga44 2.55, Ga55 2.57, As37 2.61", "In52": "Cl61 2.36, Ga55 2.70, As51 2.86", "As60": "H62 1.54, Ga57 2.40, In41 2.66"}, "bader_charges_e": {"As37": -0.55, "As49": -0.34, "In52": 0.75, "As60": -0.15}, "gap_eV": {"r²SCAN+rVV10": 1.25, "HSE06-D3(BJ)": 1.62}, "dipole_e_Å": -0.36, "other_bonds_since_the_reactants": "As37–As49, As51–In52 and In52–Ga55 formed"}, {"state": "the surface after the step", "is": "a minimum", "stiff_vibrations_per_cm": [2116], "bonded_neighbours_Å": {"As37": "Ga32 2.47, Ga43 2.49, As49 2.62, In40 2.85", "As49": "Ga55 2.48, Ga44 2.56, As37 2.62", "As60": "H62 1.53, Ga57 2.41, In41 2.64"}, "bader_charges_e": {"As37": -0.53, "As49": -0.3, "As60": -0.17}, "gap_eV": {"r²SCAN+rVV10": 1.22, "HSE06-D3(BJ)": 1.59}, "band_edges_from_the_vacuum_eV": {"r²SCAN+rVV10": {"highest_filled": -5.36, "lowest_empty": -4.14}, "HSE06-D3(BJ)": {"highest_filled": -5.51, "lowest_empty": -3.92}}, "dipole_e_Å": 0.02, "other_bonds_since_the_reactants": "As37–As49 formed"}, {"state": "the leaving gas", "is": "a molecule of InCl", "bonded_neighbours_Å": {"In52": "Cl61 2.42"}, "bader_charges_e": {"In52": 0.67}, "homo_lumo_gap_eV": {"r²SCAN+rVV10": 4.28, "HSE06-D3(BJ)": 4.71}}]}, "structures": {"about": "Positions in Å of the reacting groups and the atoms that hold them, with the vacuum along +z. The minima and saddles are r²SCAN+rVV10's. The slab is periodic in its plane, so two bonded atoms may be printed a cell apart.", "the path's start": "Ga32 10.15 14.26 10.50; As37 9.29 13.13 12.51; In40 10.14 10.66 12.72; In41 13.57 15.46 12.58; Ga43 6.83 13.01 12.60; Ga44 10.15 17.77 12.61; As49 9.41 17.01 14.82; As51 6.08 12.17 14.83; In52 9.95 14.47 14.66; Ga55 7.07 16.99 14.18; Ga57 13.97 11.97 14.10; As60 12.63 13.97 14.56; Cl61 9.24 13.10 16.48; H62 13.40 14.60 15.71", "the saddle": "Ga32 10.11 14.23 10.54; As37 9.33 13.39 12.73; In40 10.18 10.84 12.77; In41 13.40 15.31 12.66; Ga43 6.92 13.03 12.40; Ga44 10.21 17.78 12.52; As49 9.36 16.17 14.23; As51 6.13 12.04 14.59; In52 7.74 14.12 15.62; Ga55 7.01 16.75 14.04; Ga57 13.91 12.18 14.13; As60 12.61 14.05 14.85; Cl61 9.32 12.75 16.79; H62 13.85 14.61 15.56", "the path's end": "Ga32 10.15 14.29 10.46; As37 9.28 13.54 12.65; In40 10.25 10.89 12.82; In41 13.41 15.28 12.67; Ga43 6.85 13.07 12.45; Ga44 10.15 17.50 12.58; As49 9.41 15.66 14.17; As51 6.19 12.07 14.65; In52 6.64 14.49 16.11; Ga55 6.96 16.43 14.26; Ga57 14.01 12.10 14.13; As60 12.66 13.95 14.85; Cl61 7.28 13.64 18.22; H62 13.86 14.55 15.59"}, "notes_on_the_results": {"doubts": ["The total spin changes between the path's start and the saddle. The crossing between the spin states wasn't calculated, and may lie higher or slow the step.", "The total spin changes between the saddle and the path's end. The crossing between the spin states wasn't calculated, and may lie higher or slow the step.", "The single point of the saddle has a force of 0.32 eV/Å, where the run that made its structure had 0.03."]}, "run_times": ["search for the lowest product with the learned potential PET-MAD and D3(BJ), 2 runs (62 atoms): 75 to 112 s each on 16 vCPUs (AMD EPYC).", "r²SCAN+rVV10 relaxation in VASP, with the learned potential PET-MAD choosing the steps, 9 runs (60 to 62 atoms): 601 to 2,048 s each on 32 vCPUs (AMD EPYC, Intel Xeon).", "r²SCAN+rVV10 single point in VASP, after a rough start in RPBE, 13 runs (60 to 62 atoms): 1,035 to 5,828 s each on 32 vCPUs (AMD EPYC, Intel Xeon).", "r²SCAN+rVV10 relaxation of a molecule in VASP, with the learned potential PET-MAD choosing the steps, 2 runs (2 atoms): 57 to 66 s each on 8 vCPUs (AMD EPYC, Intel Xeon).", "r²SCAN+rVV10 single point of a molecule in VASP, after a rough start in RPBE, 2 runs (2 atoms): 91 to 105 s each on 8 vCPUs (AMD EPYC, Intel Xeon).", "relaxations with the learned potential PET-MAD and D3(BJ) (62 atoms): 76 s on 8 vCPUs (AMD EPYC).", "search for the step's paths with the learned potential PET-MAD and D3(BJ) (62 atoms): 671 s on 16 vCPUs (AMD EPYC).", "starts for a second search with the learned potential PET-MAD and D3(BJ) (62 atoms): 116 s on 8 vCPUs (AMD EPYC).", "searches for saddles and their ends with a learned potential, and not DFT (62 atoms): 10 s on one shared H100.", "single points on a second search's paths with the learned potential PET-MAD and D3(BJ) (62 atoms): 16 s on 4 vCPUs (Intel Xeon).", "r²SCAN+rVV10 search for saddles and their ends in VASP, with the learned potential PET-MAD choosing the steps (62 atoms): 63,408 s on 32 vCPUs (AMD EPYC).", "first guesses at the step's saddles with the learned potential PET-MAD and D3(BJ) (62 atoms): 71 s on 16 vCPUs (AMD EPYC).", "relaxations with a learned potential, and not DFT (60 atoms): 8 s on one shared H100.", "checks of the proposed structures with the learned potential PET-MAD and D3(BJ) (62 atoms): 21 s on 8 vCPUs (AMD EPYC).", "rev-vdW-DF2 single point of a molecule in VASP, after a rough start in RPBE (2 atoms): 118 s on 8 vCPUs (Intel Xeon).", "RPBE single point of a molecule in VASP, after a rough start in RPBE (2 atoms): 42 s on 8 vCPUs (Intel Xeon).", "HSE06-D3(BJ) single point of a molecule in VASP, after a rough start in RPBE (2 atoms): 22 s on 8 vCPUs (Intel Xeon).", "rev-vdW-DF2 single point in VASP, after a rough start in RPBE, 4 runs (60 to 62 atoms): 768 to 1,869 s each on 32 vCPUs (AMD EPYC).", "RPBE single point in VASP, after a rough start in RPBE, 4 runs (60 to 62 atoms): 573 to 986 s each on 32 vCPUs (AMD EPYC, Intel Xeon).", "HSE06-D3(BJ) single point in VASP, after a rough start in RPBE, 4 runs (60 to 62 atoms): 2,024 to 12,741 s each on 32 vCPUs (Intel Xeon).", "r²SCAN+rVV10 force constants by finite differences in VASP, 4 runs (60 to 62 atoms): 11,577 to 29,949 s each on 32 vCPUs (AMD EPYC, Intel Xeon).", "r²SCAN+rVV10 force constants by finite differences in VASP (2 atoms): 255 s on 8 vCPUs (Intel Xeon)."]}